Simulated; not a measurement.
{"formula": "HgAu2Cl8", "space_group": "C2/c", "property": "electric field gradients and quadrupole couplings", "method": {"name": "r²SCAN+rVV10", "program": "dft", "known_error": "These runs use's own PAW data, which differ from the ground state's."}, "notes": ["The gradients are for atoms at rest. Vzz is the tensor's principal value of largest size. A coupling is the size of eQVzz/h, for the isotope's tabulated quadrupole moment Q (Stone, IAEA, INDC(NDS)-0833, 2021). A site's number counts its element's sites in the structure's order.", "Spin–orbit coupling is left out, which can move the gradients at and beside Hg and Au. In our tests it moved some heavy elements' by next to nothing, and Bi's in Bi₂Se₃ by over half.", "We haven't compared a gradient at Hg with measurement, so the known error doesn't cover it.", "The remaining notes are on the crystal's structure and ground state.", "In our tests on compounds of Rh, Ir, Pd, Pt or Au with oxygen or a halogen, the gap in r²SCAN+rVV10 was typically 30 to 50% narrower than HSE06's, which may itself be too wide."], "caution": "Some of these results are doubtful; see the notes after them.", "structure": {"cell": {"a": 17.017, "b": 7.342, "c": 12.266, "beta": 130.73}, "sites": [["Hg", "4e", 0, 0.2682, 0.25], ["Au", "8f", 0.2486, 0.4117, 0.3619], ["Cl", "8f", 0.0977, 0.3088, 0.1465], ["Cl", "8f", 0.1013, 0.0193, 0.9237], ["Cl", "8f", 0.1566, 0.496, 0.4339], ["Cl", "8f", 0.1589, 0.1856, 0.7016]], "relaxed_in": "r²SCAN+rVV10", "starting_structure": "a guess, made by putting other elements into another crystal's structure, and relaxing or resizing it with learned potentials"}, "values": {"sites": {"Hg": {"Vzz_1e21_V_per_m2": 2.44, "asymmetry": 0.73, "isotope": "201Hg", "quadrupole_coupling_size_MHz": 22.8, "highest_NQR_line_MHz": 12.4}, "Au": {"Vzz_1e21_V_per_m2": -3.22, "asymmetry": 0.9, "Vzz_axis": "at 76° to its shortest bond (to Cl)", "isotope": "197Au", "quadrupole_coupling_size_MHz": 42.5, "highest_NQR_line_MHz": 24.0}, "Cl1": {"Vzz_1e21_V_per_m2": 25.0, "asymmetry": 0.58, "isotope": "35Cl", "quadrupole_coupling_size_MHz": 49.3, "highest_NQR_line_MHz": 26.0}, "Cl2": {"Vzz_1e21_V_per_m2": 25.4, "asymmetry": 0.66, "isotope": "35Cl", "quadrupole_coupling_size_MHz": 50.1, "highest_NQR_line_MHz": 26.8}, "Cl3": {"Vzz_1e21_V_per_m2": 21.8, "asymmetry": 0.59, "isotope": "35Cl", "quadrupole_coupling_size_MHz": 43.0, "highest_NQR_line_MHz": 22.7}, "Cl4": {"Vzz_1e21_V_per_m2": 33.2, "asymmetry": 0.06, "isotope": "35Cl", "quadrupole_coupling_size_MHz": 65.6, "highest_NQR_line_MHz": 32.8}}}, "ground_state": {"method": "r²SCAN+rVV10", "program": "dft", "energy_above_hull_meV_per_atom": 0, "magnetic_order": "none"}, "notes_on_the_results": {"notes": ["By Löwdin's projections in the DFT code, Au's d orbitals hold 9.23 electrons, and dxy + dx²−y² − (dxz + dyz)/2 − dz² is −0.56, with z along the axis of Vzz. These counts move charge from anions to cations, so they compare only between sites with like neighbours, and to about 0.03 electron. A positive imbalance makes Vzz more positive, but uneven p orbitals, which aren't counted, often outweigh it.", "The gradient at Au is less sure than the known error says. Those of linear gold(I) were 11 to 38% too small, and those of square-planar gold(III) up to 1.9 mm/s off, most of all where the measured one is near zero.", "Where the asymmetry is near 1, Vzz's sign and axis say little."]}, "run_times": {"this_property": ["r²SCAN+rVV10 single point with electric field gradients (22 atoms, 72 k-points): 53 s on 4 vCPUs (Intel Xeon).", "r²SCAN+rVV10 single point (22 atoms, 72 k-points): 22 s on 16 vCPUs (Intel Xeon).", "Together these used 9.4 vCPU-minutes."]}}